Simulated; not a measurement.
{"formula": "LaOS", "space_group": "Cmce", "property": "spin–orbit splittings at the band edges", "method": {"name": "r²SCAN with spin–orbit coupling", "program": "dft", "known_error": "In our tests on 11 semiconductors with no atom heavier than tellurium, r²SCAN's split-off energies were typically 5% under the measured ones (in Carrier and Wei, arXiv:cond-mat/0403409), while its gaps are usually too narrow, and its spin splittings have had only one test against measurement (Sakano et al., arXiv:1205.3005)."}, "notes": ["The bands, and so the gap, were made self-consistent with spin–orbit coupling, with no atom moved.", "The crystal has an inversion, which with time reversal keeps every level twofold, so no band's spins are split.", "Coordinates of k are in the reciprocal axes of the conventional cell.", "The remaining notes are on the crystal's structure and ground state.", "The gap in r²SCAN is typically 20 to 30% too narrow, by our tests."], "values": {"r²SCAN_gap_without_the_coupling_eV": 1.83, "r²SCAN_gap_with_the_coupling_eV": 1.83, "valence_top_at": "zone-boundary point k = (1, 0, 0)", "conduction_bottom_at": "near k = (1, 0.24, 0.27)", "valence_spin_splitting_meV": 0, "valence_spin_splitting_coefficient_α_eV_Å": 0, "conduction_spin_splitting_meV": 0, "conduction_spin_splitting_coefficient_α_eV_Å": 0}, "measured": ["Measured: band gap 2.56 eV (powder, diffuse reflectance).", "Measured: optical gap 2.56 eV (the onset of absorption within the sulphur pairs, at an unstated temperature, by diffuse reflectance, on a powder)."], "structure": {"cell": {"a": 13.269, "b": 5.95, "c": 5.945}, "sites": [["La", "8d", 0.1612, 0, 0], ["O", "8e", 0.25, 0.2442, 0.25], ["S", "8f", 0, 0.1247, 0.625]], "relaxed_in": "r²SCAN", "starting_structure": "a measured one from the Crystallography Open Database"}, "ground_state": {"method": "r²SCAN", "program": "dft", "energy_above_hull_meV_per_atom": 0, "magnetic_order": "none"}, "notes_on_the_results": {"notes": ["Without the coupling, neither edge is a threefold level that lies clear of the other bands, so no split-off energy is given."]}, "run_times": {"this_property": ["r²SCAN+SOC single point with band energies (12 atoms, 36 k-points, with a search for the band edges): 98 s on 16 vCPUs (AMD EPYC)."]}}